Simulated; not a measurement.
{"material": "amorphous SiO₂/largely crystalline HfO₂ with an oxide layer of 75% Dy and 25% Al", "family": "dipole layers between amorphous silica and largely crystalline hafnia", "design": {"dopant": "Dy", "codopant": "Al", "share": 25}, "added_cations_1e14_per_cm2": {"Al": 1.81, "Dy": 5.44}, "method": "Learned potentials made this structure. NEP89 quenched the two films, and PET-MAD relaxed them, and then, with every mass set to 25 u, melted the middle of the stack at 5000 K, held it at 3200 K for 4.5 ps, cooled it to 1400 K in 9 ps and then to 100 K, and relaxed it. r²SCAN in our DFT code at 500 eV (PAW, Γ point, dipole correction) then relaxed it for up to 12 steps, towards 0.12 eV/Å. Atoms tagged 0 stayed where the potentials put them, and those tagged 2 moved as one body. The undoped stacks' and crystalline oxides' values were calculated beforehand in our DFT code, with the same PAW files. A threshold shift is the vacuum step of a blank, which is the same stack with a layer of HfO₂, less this stack's. The learned potential is poor for open 4f shells, so it melted Y in place of Dy, and only the DFT relaxation tells the two apart. There Dy is trivalent, with its 4f electrons held in the core, so their levels are left out of the gap.", "check_against_measurements": "This method missed its check: for six elements, differences between mean shifts were 0.32 V off, where 0.25 was allowed and predicting no change gives 0.44. That supports a large change's direction, and not its size. The other quantities are unchecked. Measured with Al alone, in other stacks: +40 mV for each 10¹⁴/cm² (Suarez-Segovia et al., IEEE Electron Device Letters), and +0.12 V for 0.56 nm of its oxide (Zheng et al., IEEE Transactions on Electron Devices, 2022). Measured with Dy alone, in other stacks: about −0.25 V from a 1 nm cap, of which an unknown share reached the interface (Van Elshocht et al., Journal of Vacuum Science and Technology B 27, 209, 2009).", "limits": "There is no silicon channel, gate metal or fixed charge, and the layer was put at the interface by hand. The potentials have no explicit long-range electrostatics. PET-MAD's energies favour large dipoles more than r²SCAN's do, so it probably exaggerates differences between layers. The slab's free faces can set its gap. The melt's height is fixed by an assumed volume for each oxide, which the added thickness mostly repeats.", "note": "This is one small glass. Its step scatters from glass to glass by 0.6 to 1.2 V, depending on the layer, so only the mean of many is a prediction. A state's shares are as our DFT code divides it among the atoms, and another division would give other shares.", "caution": "Some of these results are doubtful; see the notes after them.", "zero_of_the_shifts": "The blank only adds HfO₂ to HfO₂, which should shift nothing, yet its vacuum step lies 0.26 ± 0.05 V from that of the stack with no layer, for an unknown cause. So the zero of these shifts is unsure by about that much, and those from the blank were mostly more negative than the measured ones.", "threshold_shift_of_all_cells_V": {"mean": -0.287, "standard_error": 0.082, "cells": 128, "mean_from_the_stack_with_no_layer": -0.023}, "r2SCAN": {"vacuum_step_hafnia_less_silica_eV": -1.314, "slab_gap_eV": 4.176, "highest_filled_state_shares": {"Si": 0.0, "O": 0.95, "Hf": 0.05, "Dy": 0.0, "Al": 0.0}, "lowest_empty_state_shares": {"Si": 0.0, "O": 0.46, "Hf": 0.51, "Dy": 0.02, "Al": 0.0}, "threshold_shift_V": -0.159, "largest_force_left_eV_per_angstrom": 0.097, "dopants": {"Al": {"effective_coordination_number": 3.96, "oxygen_bond_angstrom": 1.755, "share_of_its_oxygens_on_Si": 0.5, "share_of_its_oxygens_on_Hf": 0.5}, "Dy": {"effective_coordination_number": 5.4, "oxygen_bond_angstrom": 2.279, "share_of_its_oxygens_on_Si": 0.36, "share_of_its_oxygens_on_Hf": 0.75}}, "Si_O_Si_bridges": 41, "oxygens_on_one_Si": 14, "O_O_bonds": 0}, "structure_from_the_learned_potentials": {"cell_angstrom": [10.5, 10.5, 29.0], "elements": "Si Si O O O O O Si O O Si O O O Si O O O Si O O Si Si O O O O Si O O O O Si O Si O Si O Si O O O O O Si O Si Si Si O O Si Si O O O O O O Si O O O O O Si O Si Si O Si O O O O Hf O Hf Hf Hf O O O O O O Hf Hf Hf O O O Hf Hf Hf O O O O O Hf O O O O Hf Hf O O Hf O Hf O O O Hf Hf O O O Hf Hf O O Hf O Hf Hf O Hf O Hf O O O O O O O O O O O O Dy O Al O O O O O Dy Dy O O O O Dy Dy O Al O Dy", "tags": "00011101010000001100100100011011000111101101111110000000010110110001011022212212211211211212211211212222111122221212121212111122212211111111222211111111111111111111", "positions_angstrom": [[7.484, 8.54, 6.202], [7.099, 0.85, 6.191], [1.597, 6.34, 5.86], [7.28, 0.249, 13.922], [5.671, 3.073, 11.768], [8.134, 8.338, 10.876], [4.735, 9.194, 8.869], [2.01, 7.552, 11.298], [6.748, 2.186, 5.324], [10.222, 2.794, 11.314], [2.865, 2.581, 6.327], [6.34, 3.605, 7.435], [8.898, 7.745, 6.249], [1.711, 3.65, 5.89], [1.023, 4.974, 6.502], [5.766, 0.5, 7.09], [3.977, 4.634, 12.996], [8.549, 4.658, 12.334], [5.43, 6.338, 5.966], [4.28, 2.982, 5.687], [7.888, 2.761, 10.066], [6.027, 9.98, 8.341], [9.657, 0.68, 8.021], [0.456, 4.176, 13.347], [5.428, 6.012, 7.581], [2.886, 7.628, 7.817], [1.308, 4.886, 8.104], [4.055, 3.377, 12.037], [1.214, 6.4, 10.467], [9.919, 5.189, 6.31], [6.822, 10.458, 9.681], [4.212, 6.553, 15.085], [6.574, 5.019, 8.218], [10.076, 2.051, 8.815], [5.82, 3.424, 5.894], [3.364, 3.512, 10.55], [8.658, 0.683, 13.186], [8.564, 0.333, 11.612], [0.704, 4.252, 14.942], [6.456, 7.503, 5.536], [3.2, 0.972, 10.185], [9.79, 4.672, 9.621], [7.07, 8.876, 7.75], [3.232, 7.137, 12.231], [6.337, 3.155, 10.282], [6.353, 4.755, 9.798], [9.618, 3.523, 12.647], [5.706, 0.04, 14.268], [8.209, 9.849, 10.341], [3.097, 2.569, 7.927], [2.08, 8.963, 5.731], [1.762, 10.338, 6.561], [2.645, 7.499, 6.212], [8.332, 1.097, 7.211], [2.472, 10.2, 8.005], [7.482, 9.965, 5.39], [10.321, 6.966, 8.26], [2.623, 8.689, 10.254], [4.007, 6.961, 5.523], [0.448, 5.742, 9.182], [4.786, 10.192, 13.0], [2.395, 1.121, 5.806], [9.366, 10.077, 9.179], [5.312, 2.3, 9.36], [0.201, 0.15, 6.89], [9.241, 6.435, 7.139], [7.943, 5.784, 7.83], [9.488, 3.078, 9.91], [3.154, 8.936, 8.739], [1.089, 8.595, 12.165], [3.672, 2.312, 9.436], [5.884, 4.93, 5.238], [5.551, 4.197, 21.745], [5.554, 7.698, 21.739], [8.079, 0.704, 21.94], [8.158, 9.576, 18.315], [8.076, 7.702, 21.936], [4.295, 0.697, 23.323], [9.411, 2.951, 16.924], [9.544, 4.2, 23.335], [2.825, 7.694, 21.93], [4.204, 9.105, 19.338], [3.895, 3.46, 16.071], [0.304, 0.71, 21.741], [9.38, 8.922, 16.811], [1.424, 6.045, 20.132], [4.296, 4.195, 23.328], [0.288, 10.255, 15.972], [2.478, 7.691, 19.582], [5.585, 2.449, 23.702], [7.594, 3.45, 17.419], [0.3, 4.198, 21.752], [9.545, 7.701, 23.324], [7.638, 5.456, 18.131], [0.913, 4.161, 19.49], [3.145, 2.443, 23.757], [9.43, 10.496, 19.393], [0.093, 2.539, 18.434], [0.336, 9.452, 23.686], [4.101, 6.438, 19.805], [1.713, 9.448, 22.218], [0.303, 7.696, 21.741], [2.829, 0.7, 21.932], [3.146, 9.445, 23.744], [7.656, 7.584, 18.591], [0.743, 0.683, 19.45], [4.698, 4.446, 19.713], [5.442, 4.756, 17.895], [8.395, 5.956, 23.756], [9.548, 0.701, 23.326], [5.556, 0.708, 21.743], [1.709, 2.448, 22.231], [2.796, 4.311, 18.738], [5.584, 9.448, 23.69], [1.654, 9.47, 20.131], [6.961, 5.95, 22.228], [5.291, 0.445, 19.484], [8.076, 4.201, 21.948], [9.606, 5.002, 18.392], [3.146, 5.95, 23.754], [5.751, 7.66, 19.46], [6.963, 9.452, 22.227], [0.777, 8.464, 15.069], [6.043, 6.847, 13.418], [6.001, 7.345, 15.536], [5.422, 2.51, 19.571], [4.294, 7.695, 23.318], [1.708, 5.945, 22.23], [8.398, 9.451, 23.754], [3.123, 2.064, 14.92], [0.335, 5.952, 23.702], [6.961, 2.451, 22.233], [6.711, 9.451, 20.069], [9.364, 1.122, 16.282], [1.344, 10.422, 17.655], [2.388, 7.557, 17.651], [6.615, 5.711, 19.986], [6.731, 0.47, 18.018], [1.464, 5.536, 15.552], [2.389, 0.231, 15.242], [8.397, 2.45, 23.762], [5.584, 5.949, 23.695], [0.337, 2.447, 23.705], [2.825, 4.196, 21.946], [9.93, 6.879, 15.879], [1.676, 2.399, 20.216], [4.318, 6.297, 13.316], [4.15, 0.834, 17.868], [5.211, 7.55, 17.396], [5.129, 1.337, 15.097], [1.262, 2.812, 15.437], [9.916, 10.297, 13.802], [3.361, 5.543, 16.844], [7.875, 6.674, 12.237], [5.6, 9.302, 15.364], [7.63, 6.33, 16.261], [8.971, 2.255, 13.482], [3.288, 2.146, 12.874], [2.998, 10.466, 11.975], [5.591, 2.472, 17.124], [9.262, 7.381, 13.757], [10.475, 8.62, 13.511], [9.708, 4.445, 15.594], [3.485, 9.501, 16.958]]}, "structure_after_r2SCAN": {"cell_angstrom": [10.5, 10.5, 29.0], "elements": "Si Si O O O O O Si O O Si O O O Si O O O Si O O Si Si O O O O Si O O O O Si O Si O Si O Si O O O O O Si O Si Si Si O O Si Si O O O O O O Si O O O O O Si O Si Si O Si O O O O Hf O Hf Hf Hf O O O O O O Hf Hf Hf O O O Hf Hf Hf O O O O O Hf O O O O Hf Hf O O Hf O Hf O O O Hf Hf O O O Hf Hf O O Hf O Hf Hf O Hf O Hf O O O O O O O O O O O O Dy O Al O O O O O Dy Dy O O O O Dy Dy O Al O Dy", "tags": "00011101010000001100100100011011000111101101111110000000010110110001011022212212211211211212211211212222111122221212121212111122212211111111222211111111111111111111", "positions_angstrom": [[7.484, 8.54, 6.202], [7.099, 0.85, 6.191], [1.597, 6.34, 5.86], [7.165, 0.372, 13.816], [5.634, 3.038, 11.752], [8.156, 8.367, 10.887], [4.735, 9.194, 8.869], [1.947, 7.573, 11.259], [6.748, 2.186, 5.324], [10.213, 2.797, 11.281], [2.865, 2.581, 6.327], [6.34, 3.605, 7.435], [8.898, 7.745, 6.249], [1.711, 3.65, 5.89], [1.023, 4.974, 6.502], [5.766, 0.5, 7.09], [3.956, 4.653, 12.92], [8.515, 4.653, 12.264], [5.43, 6.338, 5.966], [4.28, 2.982, 5.687], [7.869, 2.755, 10.046], [6.027, 9.98, 8.341], [9.657, 0.68, 8.021], [0.447, 4.21, 13.268], [5.428, 6.012, 7.581], [2.886, 7.628, 7.817], [1.308, 4.886, 8.104], [4.02, 3.378, 11.992], [1.178, 6.39, 10.456], [9.919, 5.189, 6.31], [6.82, 10.456, 9.675], [4.075, 6.632, 14.944], [6.574, 5.019, 8.218], [10.076, 2.051, 8.815], [5.82, 3.424, 5.894], [3.363, 3.532, 10.498], [8.583, 0.73, 13.128], [8.546, 0.396, 11.555], [0.572, 4.299, 14.876], [6.456, 7.503, 5.536], [3.168, 0.981, 10.184], [9.762, 4.669, 9.589], [7.07, 8.876, 7.75], [3.183, 7.16, 12.16], [6.316, 3.138, 10.271], [6.331, 4.743, 9.792], [9.602, 3.545, 12.595], [5.6, 0.123, 14.171], [8.211, 9.866, 10.325], [3.097, 2.569, 7.927], [2.08, 8.963, 5.731], [1.762, 10.338, 6.561], [2.645, 7.499, 6.212], [8.332, 1.097, 7.211], [2.472, 10.2, 8.005], [7.482, 9.965, 5.39], [10.321, 6.966, 8.26], [2.562, 8.712, 10.228], [4.007, 6.961, 5.523], [0.43, 5.731, 9.173], [4.701, 10.225, 12.904], [2.395, 1.121, 5.806], [9.372, 10.071, 9.169], [5.305, 2.274, 9.343], [0.201, 0.15, 6.89], [9.241, 6.435, 7.139], [7.943, 5.784, 7.83], [9.463, 3.08, 9.888], [3.154, 8.936, 8.739], [1.005, 8.589, 12.126], [3.666, 2.303, 9.427], [5.884, 4.93, 5.238], [5.24, 4.297, 21.54], [5.243, 7.797, 21.533], [7.768, 0.804, 21.734], [7.9, 9.68, 18.105], [7.765, 7.802, 21.731], [3.984, 0.797, 23.117], [9.195, 2.957, 16.686], [9.234, 4.3, 23.129], [2.514, 7.794, 21.724], [3.929, 9.198, 19.115], [3.698, 3.565, 15.926], [-0.007, 0.81, 21.536], [9.207, 8.944, 16.702], [1.164, 6.144, 19.929], [3.985, 4.295, 23.123], [0.072, 10.264, 15.857], [2.215, 7.798, 19.392], [5.274, 2.549, 23.497], [7.423, 3.532, 17.249], [-0.01, 4.297, 21.546], [9.234, 7.8, 23.118], [7.439, 5.538, 17.97], [0.67, 4.269, 19.278], [2.834, 2.543, 23.552], [9.166, 10.573, 19.194], [-0.234, 2.645, 18.283], [0.026, 9.552, 23.48], [3.835, 6.523, 19.567], [1.402, 9.548, 22.013], [-0.008, 7.796, 21.535], [2.518, 0.8, 21.727], [2.835, 9.545, 23.538], [7.382, 7.688, 18.39], [0.471, 0.785, 19.262], [4.445, 4.53, 19.528], [5.246, 4.828, 17.733], [8.084, 6.055, 23.551], [9.237, 0.801, 23.121], [5.245, 0.807, 21.538], [1.398, 2.547, 22.026], [2.568, 4.384, 18.562], [5.273, 9.548, 23.485], [1.373, 9.57, 19.936], [6.65, 6.05, 22.022], [5.027, 0.536, 19.267], [7.765, 4.3, 21.743], [9.428, 5.209, 18.153], [2.835, 6.05, 23.549], [5.494, 7.751, 19.262], [6.652, 9.552, 22.021], [0.654, 8.475, 15.022], [5.972, 6.869, 13.339], [5.863, 7.418, 15.404], [5.166, 2.596, 19.377], [3.983, 7.795, 23.112], [1.398, 6.044, 22.025], [8.087, 9.551, 23.549], [2.946, 2.12, 14.846], [0.024, 6.052, 23.497], [6.65, 2.551, 22.028], [6.44, 9.552, 19.86], [9.097, 1.097, 16.162], [1.163, 10.547, 17.491], [2.112, 7.659, 17.47], [6.365, 5.822, 19.813], [6.486, 0.591, 17.834], [1.307, 5.574, 15.52], [2.215, 0.259, 15.043], [8.086, 2.55, 23.556], [5.274, 6.049, 23.489], [0.026, 2.547, 23.5], [2.514, 4.296, 21.74], [9.802, 6.882, 15.87], [1.404, 2.496, 20.01], [4.258, 6.314, 13.217], [3.918, 0.929, 17.635], [4.94, 7.591, 17.217], [4.968, 1.41, 14.971], [1.049, 2.835, 15.399], [9.784, 10.274, 13.74], [3.219, 5.688, 16.734], [7.818, 6.668, 12.183], [5.533, 9.383, 15.262], [7.462, 6.388, 16.121], [8.971, 2.281, 13.454], [3.182, 2.185, 12.814], [2.867, 10.503, 11.982], [5.399, 2.588, 16.967], [9.17, 7.358, 13.712], [10.376, 8.597, 13.455], [9.537, 4.504, 15.413], [3.248, 9.555, 16.761]]}, "notes_on_the_results": {"known_limit": "Where our DFT code holds a lanthanide's 4f shell in the core, it uses pslibrary's PAW files with an added f projector. That projector was set by agreement with VASP, so a repeat in VASP isn't wholly independent. "}, "run_times": ["melt and quench of 2 cells with the learned potential PET-MAD, 64 runs (164 atoms): 2,226 to 5,604 s each on 4 vCPUs (AMD EPYC, Intel Xeon).", "r²SCAN relaxation in our DFT code, 128 runs (164 atoms): 126 to 999 s each on 16 vCPUs (AMD EPYC, Intel Xeon).", "HSE06 single point in our DFT code, 4 runs (164 atoms): 630 to 1,630 s each on 16 vCPUs (AMD EPYC, Intel Xeon)."]}